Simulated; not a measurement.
{"formula": "SrMgAu10", "space_group": "Pmmm", "property": "plasma frequency and Fermi velocity", "method": {"name": "r²SCAN", "program": "The DFT code and BoltzTraP2 26.3.1", "known_error": "In our tests on 28 metals, its plasma frequencies missed the measured ones by 13% in the median and were mostly too high, most of all in the magnets Fe and FeSn, at 1.7 and 2.6 times the measured."}, "notes": ["BoltzTraP2 interpolated the bands from 2541 irreducible k-points. The sums over the Fermi surface are at 300 K, without spin–orbit coupling. The plasma frequency is Drude's, unscreened. All electrons are taken to have one mean free path λ, which isn't calculated. Correlations that make electrons heavier are left out."], "values": {"plasma_frequency_eV": 5.29, "rms_fermi_velocity_1e5_m_per_s": 9.07, "resistivity_times_mean_free_path_1e-16_ohm_m2": 16.8, "lowest_plasma_frequency_eV": 4.32, "highest_plasma_frequency_eV": 6.32, "resistivity_times_mean_free_path_along_best_axis_1e-16_ohm_m2": 12.7, "resistivity_times_mean_free_path_along_worst_axis_1e-16_ohm_m2": 23.3}, "structure": {"cell": {"a": 4.698, "b": 5.524, "c": 9.561}, "sites": [["Sr", "1a", 0, 0, 0], ["Mg", "1g", 0, 0.5, 0.5], ["Au", "1d", 0.5, 0, 0.5], ["Au", "1f", 0.5, 0.5, 0], ["Au", "2q", 0, 0, 0.3454], ["Au", "2r", 0, 0.5, 0.1997], ["Au", "4v", 0.5, 0.2463, 0.2469]], "relaxed_in": "r²SCAN", "starting_structure": "a calculated one from the Alexandria database"}, "ground_state": {"method": "r²SCAN", "program": "dft", "energy_above_hull_meV_per_atom": 74, "magnetic_order": "none"}, "notes_on_the_results": {"notes": ["The plasma frequency is 6.32 eV along a, 5.04 along b and 4.32 along c, with a root mean square of 5.29. On their own k-mesh, these sums have 0.27 states per eV and atom at the Fermi level.", "The resistivity times λ is 12.7 × 10⁻¹⁶ Ω m² along a, 17.4 along b and 23.3 along c, with a harmonic mean of 16.8."]}, "run_times": {"this_property": ["r²SCAN single point with band energies, 13 runs (12 atoms, 180 k-points): from 11 s (bands at 150 k-points) to 61 s (bands at 320 k-points) on 16 vCPUs, summing to 6.6 min.", "BoltzTraP2, band interpolation and Boltzmann transport, 5 runs (12 atoms, 8 bands): from 10 s (69 irreducible k-points) to 42 s (2,541 irreducible k-points) on 4 vCPUs (AMD EPYC), summing to 89 s.", "Together these used 1.9 vCPU-hours."]}}